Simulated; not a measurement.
{"material": "amorphous SiO₂/largely crystalline HfO₂ with an oxide layer of 50% Pr and 50% Ti, at 3.6×10¹⁴ cations/cm²", "family": "thinner and thicker dipole layers between amorphous silica and largely crystalline hafnia", "design": {"dopant": "Pr", "codopant": "Ti", "share": 50, "cations": 4}, "added_cations_1e14_per_cm2": {"Pr": 1.81, "Ti": 1.81}, "method": "Learned potentials made this structure. NEP89 quenched the two films, and PET-MAD relaxed them, and then, with every mass set to 25 u, melted the middle of the stack at 5000 K, held it at 3200 K for 4.5 ps, cooled it to 1400 K in 9 ps and then to 100 K, and relaxed it. r²SCAN in our DFT code at 500 eV (PAW, Γ point, dipole correction) then relaxed it for up to 12 steps, towards 0.12 eV/Å. Atoms tagged 0 stayed where the potentials put them, and those tagged 2 moved as one body. The undoped stacks' and crystalline oxides' values were calculated beforehand in our DFT code, with the same PAW files. A threshold shift is the vacuum step of a blank, which is the same stack with a layer of HfO₂, less this stack's. The learned potential is poor for open 4f shells, so it melted La in place of Pr, and only the DFT relaxation tells the two apart. There Pr is trivalent, with its 4f electrons held in the core, so their levels are left out of the gap. The blank's layer has as many cations as this one. What HSE06 adds to the blank is taken from a blank with eight. No cell was tested for whether bonds still join the silica to the hafnia.", "check_against_measurements": "At this dose the method failed its check. With La, Al and Y, mean shifts from the blank were 0.165 V off, where predicting no shift gives 0.166, though the three came out in the measured order. From the stack with no layer, which wasn't the check's zero, they were 0.05 V off. The measured values were interpolated or scaled from other doses, and the other elements and quantities are unchecked at this one. No measured shift was compared for Pr. Measured with Ti alone, in other stacks: about +0.25 V for 1 nm of its oxide (Maeng et al., Applied Physics Letters 96, 082905, 2010).", "limits": "There is no silicon channel, gate metal or fixed charge, and the layer was put at the interface by hand. The potentials have no explicit long-range electrostatics. PET-MAD's energies favour large dipoles more than r²SCAN's do, so it probably exaggerates differences between layers. The slab's free faces can set its gap. The melt's height is fixed by an assumed volume for each oxide, which the added thickness mostly repeats.", "note": "This is one small glass. Its step scatters from glass to glass by 0.6 to 1.2 V, depending on the layer, so only the mean of many is a prediction. A state's shares are as our DFT code divides it among the atoms, and another division would give other shares.", "caution": "Some of these results are doubtful; see the notes after them.", "zero_of_the_shifts": "The blank only adds HfO₂ to HfO₂, which should shift nothing, yet its vacuum step lies 0.21 ± 0.05 V from that of the stack with no layer, for an unknown cause. So the zero of these shifts is unsure by about that much, and those from the blank were mostly more negative than the measured ones.", "threshold_shift_of_all_cells_V": {"mean": -0.266, "standard_error": 0.067, "cells": 128, "mean_from_the_stack_with_no_layer": -0.053}, "r2SCAN": {"vacuum_step_hafnia_less_silica_eV": -1.34, "slab_gap_eV": 3.213, "highest_filled_state_shares": {"O": 0.94, "Si": 0.0, "Hf": 0.06, "Ti": 0.0, "Pr": 0.0}, "lowest_empty_state_shares": {"O": 0.2, "Si": 0.0, "Hf": 0.02, "Ti": 0.77, "Pr": 0.01}, "threshold_shift_V": -0.366, "largest_force_left_eV_per_angstrom": 0.066, "dopants": {"Pr": {"effective_coordination_number": 6.91, "oxygen_bond_angstrom": 2.507, "share_of_its_oxygens_on_Si": 0.64, "share_of_its_oxygens_on_Hf": 0.64}, "Ti": {"effective_coordination_number": 3.95, "oxygen_bond_angstrom": 1.874, "share_of_its_oxygens_on_Si": 0.38, "share_of_its_oxygens_on_Hf": 0.5}}, "Si_O_Si_bridges": 41, "oxygens_on_one_Si": 15, "O_O_bonds": 0}, "structure_from_the_learned_potentials": {"cell_angstrom": [10.5, 10.5, 28.0], "elements": "O O O O O Si Si O Si Si Si Si O O O O O O Si O O O Si O Si Si O Si Si O O O O O O Si O O O O Si O O O O Si Si Si O O O Si Si Si O O O O O O O Si O O O Si O O Si Si O O Hf Hf O Hf Hf O Hf O O O O O Hf O O O O Hf O O Hf Hf Hf Hf Hf O Hf O O Hf Hf O O O O O O O O Hf O O Hf O Hf O O O O O Hf O O Hf O O O O O Hf O O O O Hf O Hf O O O Hf O O O O Ti O O Pr Pr O Ti O", "tags": "11100010101011010011110001001100010111001110101101010011110111000111000021212112221112111112212111112221211122222222222121111112212221112112122211111111111", "positions_angstrom": [[7.602, 0.444, 10.197], [1.409, 7.814, 9.995], [7.918, 7.017, 12.362], [3.056, 2.138, 5.455], [9.836, 2.84, 7.748], [6.588, 8.017, 8.705], [2.26, 4.3, 12.002], [6.633, 6.939, 7.5], [2.879, 8.254, 9.523], [5.746, 5.693, 7.012], [5.236, 3.834, 11.483], [9.728, 3.36, 6.193], [9.526, 9.224, 10.492], [4.374, 9.17, 16.488], [7.892, 8.933, 8.55], [2.712, 0.415, 11.277], [4.562, 0.267, 6.622], [6.863, 2.815, 7.688], [6.436, 6.657, 11.714], [3.609, 9.602, 13.279], [7.752, 1.421, 12.603], [6.458, 7.372, 10.211], [1.737, 2.535, 6.289], [1.404, 1.349, 7.365], [3.181, 6.99, 6.868], [0.633, 6.4, 10.128], [0.522, 5.616, 8.697], [4.098, 9.515, 7.489], [9.062, 8.202, 11.722], [2.388, 7.883, 14.736], [2.936, 9.624, 8.641], [5.341, 8.984, 8.378], [10.031, 4.957, 6.319], [10.027, 8.334, 13.072], [1.696, 6.51, 6.467], [1.406, 1.396, 11.237], [3.78, 8.582, 10.829], [8.474, 2.383, 15.199], [3.284, 7.019, 8.503], [5.412, 4.876, 8.374], [3.953, 9.942, 11.725], [0.577, 1.433, 9.854], [6.34, 5.031, 11.55], [1.871, 3.975, 7.057], [5.325, 2.692, 12.629], [6.883, 3.196, 6.093], [7.603, 3.735, 15.332], [5.128, 2.488, 14.238], [3.531, 8.483, 6.366], [6.069, 3.708, 14.833], [0.426, 2.668, 5.333], [2.598, 6.87, 15.999], [5.512, 3.273, 8.488], [0.095, 1.511, 8.32], [3.556, 2.637, 14.542], [1.704, 4.367, 13.512], [3.815, 4.608, 11.682], [1.368, 5.443, 11.232], [6.562, 4.777, 5.964], [5.484, 10.494, 11.67], [7.87, 9.392, 12.366], [8.677, 10.043, 9.377], [9.449, 0.382, 8.223], [4.343, 6.039, 6.288], [8.344, 2.953, 5.485], [7.111, 0.214, 11.734], [5.416, 3.0, 10.081], [5.277, 7.145, 12.741], [0.892, 5.282, 7.159], [4.426, 1.811, 6.246], [4.299, 2.592, 7.669], [5.72, 2.302, 5.398], [7.43, 1.864, 22.237], [0.404, 3.569, 18.436], [2.178, 0.721, 22.656], [8.932, 5.919, 16.82], [3.93, 1.871, 22.237], [5.778, 9.381, 18.829], [8.273, 8.891, 14.629], [2.175, 5.975, 22.664], [0.427, 3.124, 20.658], [9.178, 8.414, 22.606], [7.404, 4.21, 16.92], [2.175, 4.306, 19.099], [5.723, 0.23, 16.727], [5.682, 0.721, 22.66], [5.666, 4.051, 18.873], [9.281, 7.336, 15.397], [0.41, 0.978, 12.469], [7.586, 2.986, 18.584], [9.376, 0.08, 14.668], [0.425, 5.65, 20.85], [3.925, 7.125, 22.234], [0.45, 8.834, 18.34], [9.178, 9.782, 21.128], [5.378, 5.496, 17.306], [7.649, 8.516, 18.395], [1.857, 2.55, 17.346], [2.127, 3.538, 15.53], [8.351, 5.073, 14.85], [9.175, 5.973, 22.667], [0.427, 1.867, 22.237], [5.679, 9.786, 21.131], [10.386, 4.555, 16.795], [5.677, 5.977, 22.664], [2.21, 9.583, 19.039], [9.216, 9.687, 19.029], [4.319, 1.212, 17.794], [7.43, 0.399, 20.839], [5.677, 3.163, 22.611], [9.178, 3.159, 22.62], [2.177, 9.788, 21.128], [2.174, 8.416, 22.6], [0.427, 8.376, 20.647], [7.428, 7.122, 22.236], [0.427, 0.403, 20.842], [9.177, 4.532, 21.145], [7.437, 3.122, 20.658], [5.674, 8.417, 22.606], [9.782, 6.771, 10.951], [3.928, 8.377, 20.648], [1.855, 5.509, 15.747], [3.882, 8.572, 18.385], [9.563, 7.348, 18.108], [2.121, 7.648, 17.365], [4.587, 8.126, 14.346], [4.5, 6.705, 18.47], [7.432, 8.371, 20.65], [3.926, 5.649, 20.851], [9.535, 2.067, 17.864], [3.931, 0.403, 20.844], [5.678, 4.537, 21.142], [2.179, 3.162, 22.612], [4.26, 6.586, 15.788], [9.092, 4.42, 19.048], [0.606, 1.965, 15.123], [0.426, 7.124, 22.234], [5.646, 1.143, 14.957], [3.678, 2.939, 18.428], [9.176, 0.716, 22.658], [7.64, 9.497, 16.651], [7.429, 5.649, 20.85], [2.175, 4.535, 21.141], [3.929, 3.124, 20.655], [6.947, 1.389, 17.815], [1.984, 2.872, 11.356], [7.081, 6.726, 17.476], [9.342, 1.905, 13.399], [9.551, 3.509, 12.863], [6.329, 8.88, 14.582], [1.206, 9.852, 14.193], [10.1, 5.73, 13.419], [3.941, 4.083, 16.82], [9.926, 1.17, 16.266], [0.364, 10.116, 16.743]]}, "structure_after_r2SCAN": {"cell_angstrom": [10.5, 10.5, 28.0], "elements": "O O O O O Si Si O Si Si Si Si O O O O O O Si O O O Si O Si Si O Si Si O O O O O O Si O O O O Si O O O O Si Si Si O O O Si Si Si O O O O O O O Si O O O Si O O Si Si O O Hf Hf O Hf Hf O Hf O O O O O Hf O O O O Hf O O Hf Hf Hf Hf Hf O Hf O O Hf Hf O O O O O O O O Hf O O Hf O Hf O O O O O Hf O O Hf O O O O O Hf O O O O Hf O Hf O O O Hf O O O O Ti O O Pr Pr O Ti O", "tags": "11100010101011010011110001001100010111001110101101010011110111000111000021212112221112111112212111112221211122222222222121111112212221112112122211111111111", "positions_angstrom": [[7.604, 0.469, 10.13], [1.407, 7.852, 9.976], [7.962, 7.065, 12.353], [3.056, 2.138, 5.455], [9.836, 2.84, 7.748], [6.588, 8.017, 8.705], [2.316, 4.34, 11.893], [6.633, 6.939, 7.5], [2.888, 8.261, 9.521], [5.746, 5.693, 7.012], [5.283, 3.874, 11.434], [9.728, 3.36, 6.193], [9.564, 9.245, 10.442], [4.388, 9.22, 16.276], [7.892, 8.933, 8.55], [2.81, 0.502, 11.141], [4.562, 0.267, 6.622], [6.863, 2.815, 7.688], [6.487, 6.671, 11.699], [3.617, 9.711, 13.208], [7.811, 1.481, 12.484], [6.486, 7.376, 10.201], [1.737, 2.535, 6.289], [1.404, 1.349, 7.365], [3.181, 6.99, 6.868], [0.642, 6.434, 10.097], [0.522, 5.616, 8.697], [4.098, 9.515, 7.489], [9.102, 8.231, 11.665], [2.389, 7.911, 14.56], [2.936, 9.624, 8.641], [5.341, 8.984, 8.378], [10.031, 4.957, 6.319], [10.11, 8.371, 12.974], [1.696, 6.51, 6.467], [1.493, 1.456, 11.156], [3.792, 8.605, 10.817], [8.521, 2.431, 15.011], [3.284, 7.019, 8.503], [5.412, 4.876, 8.374], [3.99, 10.003, 11.654], [0.572, 1.439, 9.841], [6.41, 5.044, 11.524], [1.871, 3.975, 7.057], [5.348, 2.699, 12.531], [6.883, 3.196, 6.093], [7.643, 3.777, 15.125], [5.155, 2.501, 14.126], [3.531, 8.483, 6.366], [6.085, 3.746, 14.699], [0.426, 2.668, 5.333], [2.625, 6.892, 15.803], [5.512, 3.273, 8.488], [0.095, 1.511, 8.32], [3.581, 2.606, 14.426], [1.741, 4.34, 13.391], [3.872, 4.669, 11.62], [1.416, 5.519, 11.2], [6.562, 4.777, 5.964], [5.529, 10.518, 11.613], [7.913, 9.43, 12.293], [8.679, 10.048, 9.353], [9.449, 0.382, 8.223], [4.343, 6.039, 6.288], [8.344, 2.953, 5.485], [7.148, 0.257, 11.672], [5.443, 3.0, 10.064], [5.316, 7.171, 12.687], [0.892, 5.282, 7.159], [4.426, 1.811, 6.246], [4.299, 2.592, 7.669], [5.72, 2.302, 5.398], [7.507, 1.937, 21.975], [0.489, 3.591, 18.212], [2.254, 0.794, 22.394], [9.012, 5.892, 16.668], [4.006, 1.944, 21.975], [5.854, 9.43, 18.57], [8.326, 8.884, 14.504], [2.251, 6.048, 22.402], [0.503, 3.197, 20.396], [9.254, 8.487, 22.344], [7.479, 4.232, 16.716], [2.241, 4.389, 18.842], [5.814, 0.227, 16.537], [5.758, 0.794, 22.398], [5.736, 4.1, 18.632], [9.38, 7.328, 15.251], [0.539, 1.038, 12.411], [7.677, 3.009, 18.342], [9.388, 0.106, 14.508], [0.501, 5.723, 20.588], [4.002, 7.198, 21.972], [0.525, 8.843, 18.124], [9.254, 9.855, 20.866], [5.446, 5.527, 17.065], [7.737, 8.505, 18.186], [1.942, 2.545, 17.183], [2.156, 3.568, 15.366], [8.391, 5.113, 14.658], [9.252, 6.046, 22.405], [0.503, 1.94, 21.975], [5.755, 9.858, 20.87], [10.458, 4.496, 16.523], [5.754, 6.05, 22.402], [2.276, 9.644, 18.788], [9.295, 9.72, 18.778], [4.436, 1.274, 17.563], [7.506, 0.472, 20.577], [5.753, 3.236, 22.35], [9.255, 3.232, 22.358], [2.253, 9.861, 20.866], [2.25, 8.489, 22.338], [0.503, 8.449, 20.385], [7.504, 7.194, 21.974], [0.503, 0.476, 20.58], [9.253, 4.604, 20.883], [7.513, 3.195, 20.396], [5.75, 8.49, 22.344], [9.783, 6.785, 10.903], [4.004, 8.45, 20.386], [1.868, 5.546, 15.546], [3.942, 8.597, 18.166], [9.632, 7.349, 17.933], [2.182, 7.647, 17.191], [4.608, 8.218, 14.245], [4.609, 6.75, 18.238], [7.508, 8.444, 20.388], [4.003, 5.722, 20.589], [9.61, 2.08, 17.701], [4.007, 0.476, 20.582], [5.754, 4.61, 20.88], [2.256, 3.235, 22.35], [4.28, 6.619, 15.596], [9.171, 4.507, 18.771], [0.628, 1.966, 14.985], [0.502, 7.196, 21.972], [5.726, 1.155, 14.78], [3.759, 2.982, 18.201], [9.252, 0.789, 22.396], [7.75, 9.511, 16.474], [7.506, 5.722, 20.588], [2.251, 4.608, 20.879], [4.006, 3.197, 20.393], [7.06, 1.429, 17.537], [2.05, 2.948, 11.174], [7.16, 6.748, 17.226], [9.418, 1.964, 13.256], [9.634, 3.561, 12.716], [6.376, 8.916, 14.484], [1.223, 9.893, 14.087], [10.207, 5.793, 13.346], [3.976, 4.135, 16.601], [9.94, 1.165, 16.094], [0.437, 10.108, 16.508]]}, "notes_on_the_results": {"known_limit": "Where our DFT code holds a lanthanide's 4f shell in the core, it uses pslibrary's PAW files with an added f projector. That projector was set by agreement with VASP, so a repeat in VASP isn't wholly independent. "}, "run_times": ["melt and quench of 2 cells with the learned potential PET-MAD, 64 runs (155 atoms): 2,982 to 7,378 s each on 4 vCPUs (AMD EPYC, Intel Xeon).", "r²SCAN relaxation in our DFT code, 128 runs (155 atoms): 131 to 1,157 s each on 16 vCPUs (AMD EPYC, Intel Xeon).", "HSE06 single point in our DFT code, 4 runs (155 atoms): 582 to 663 s each on 16 vCPUs (AMD EPYC)."]}